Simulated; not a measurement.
{"formula": "Cs3OF", "space_group": "P2_1/m", "property": "effective masses", "method": {"name": "r²SCAN+rVV10 without spin–orbit coupling or phonons, as the bare bands' conductivity masses, averaged over each edge's carriers at 300 K", "program": "The DFT code and BoltzTraP2 26.3.1", "known_error": "We have no test on bands as narrow as its holes', whose masses depend strongly on the functional, and whose real carriers often hop as small polarons, while in our tests the electrons' masses of 12 semiconductors were 8% off HSE06's."}, "notes": ["The layers lie in the ab plane.", "A carrier's mass is the harmonic mean over directions.", "The distance to the next band is the least at one k-point, among the states within 0.1 eV of the edge.", "Coordinates of k are in the reciprocal axes of the conventional cell.", "The remaining notes are on the crystal's structure and ground state.", "The gap in r²SCAN+rVV10 is typically 20 to 30% too narrow, by our tests."], "values": {"electron_mass_mₑ": 0.49, "electron_masses_by_direction_mₑ": {"along b": 0.45, "at 11° from a": 0.46, "at 11° from the normal to the ab plane": 0.59}, "electron_mass_within_layers_mₑ": 0.45, "electron_density_of_states_mass_mₑ": 0.48, "effective_density_of_conduction_states_at_300_K_per_cm3": 8.3e+18, "conduction_bottom_at": "Γ", "distance_to_the_next_conduction_band_eV": 0.79, "hole_mass_mₑ": 5.5, "hole_masses_by_direction_mₑ": {"along b": 3.5, "along a": 4.2, "along c": 47}, "hole_mass_within_layers_mₑ": 3.8, "hole_density_of_states_mass_mₑ": 9.6, "effective_density_of_valence_states_at_300_K_per_cm3": 7.4e+20, "valence_top_at": "near k = (0.5, 0.43, 0)", "distance_to_the_next_valence_band_eV": 0.0}, "structure": {"cell": {"a": 7.508, "b": 4.283, "c": 9.25, "beta": 90.12}, "sites": [["Cs", "2e", 0.0896, 0.25, 0.3393], ["Cs", "2e", 0.4137, 0.25, 0.6762], ["Cs", "2e", 0.7773, 0.25, 0.0039], ["O", "2e", 0.0915, 0.25, 0.7739], ["F", "2e", 0.4229, 0.25, 0.1762]], "relaxed_in": "r²SCAN+rVV10", "starting_structure": "a calculated one from the Alexandria database"}, "ground_state": {"method": "r²SCAN+rVV10", "program": "dft", "energy_above_hull_meV_per_atom": 38, "magnetic_order": "none"}, "run_times": {"this_property": ["r²SCAN+rVV10 single point with band energies, 6 runs (10 atoms, 36 k-points): from 7 s (bands at 52 k-points) to 27 s (bands at 320 k-points) on 16 vCPUs (Intel Xeon), summing to 82 s.", "r²SCAN+rVV10 single point with band energies (10 atoms, 36 k-points, bands at 1 k-point): 6 s on 4 vCPUs (Intel Xeon).", "BoltzTraP2, band interpolation and Boltzmann transport (10 atoms, 7 bands, 582 irreducible k-points): 25 s on 4 vCPUs (AMD EPYC).", "Together these used 24 vCPU-minutes."]}}